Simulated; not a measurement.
{"formula": "MgTi2MnIr2Al2", "space_group": "P-4m2", "property": "plasma frequency and Fermi velocity", "method": {"name": "r²SCAN", "program": "The DFT code and BoltzTraP2 26.3.1", "known_error": "In our tests on 28 metals, its plasma frequencies missed the measured ones by 13% in the median and were mostly too high, most of all in the magnets Fe and FeSn, at 1.7 and 2.6 times the measured."}, "notes": ["BoltzTraP2 interpolated the bands from 231 irreducible k-points. The sums over the Fermi surface are at 300 K, without spin–orbit coupling. The plasma frequency is Drude's, unscreened. All electrons are taken to have one mean free path λ, which isn't calculated. Correlations that make electrons heavier are left out.", "These are the figures of the magnetic order that is given, and can change much with that order.", "The remaining notes are on the crystal's structure and ground state.", "r²SCAN can give a metal moments that are too large, or that the real one lacks, and can choose the wrong order."], "caution": "Some of these results are doubtful; see the notes after them.", "values": {"plasma_frequency_eV": 1.45, "rms_fermi_velocity_1e5_m_per_s": 2.19, "resistivity_times_mean_free_path_1e-16_ohm_m2": 53.5, "lowest_plasma_frequency_eV": 1.28, "highest_plasma_frequency_eV": 1.53, "resistivity_times_mean_free_path_along_best_axis_1e-16_ohm_m2": 48.4, "resistivity_times_mean_free_path_along_worst_axis_1e-16_ohm_m2": 67.9}, "structure": {"cell": {"a": 4.379, "c": 6.158}, "sites": [["Mg", "1a", 0, 0, 0], ["Ti", "2g", 0, 0.5, 0.2554], ["Mn", "1c", 0.5, 0.5, 0.5], ["Ir", "1b", 0.5, 0.5, 0], ["Ir", "1d", 0, 0, 0.5], ["Al", "2g", 0, 0.5, 0.7439]], "relaxed_in": "r²SCAN", "starting_structure": "a calculated one from the Open Quantum Materials Database"}, "ground_state": {"method": "r²SCAN", "program": "dft", "energy_above_hull_meV_per_atom": 13, "magnetic_order": "antiferromagnetic"}, "notes_on_the_results": {"notes": ["The plasma frequency is 1.53 eV in the ab plane and 1.28 along c, with a root mean square of 1.45. On their own k-mesh, these sums have 0.25 states per eV and atom at the Fermi level.", "The resistivity times λ is 48.4 × 10⁻¹⁶ Ω m² in the ab plane and 67.9 along c, with a harmonic mean of 53.5.", "In this method it has few carriers, whose number rests on a slight overlap of the bands, so these figures are only rough."]}, "run_times": {"this_property": ["r²SCAN single point with band energies, 5 runs (16 atoms, 360 k-points, spin-polarised): from 27 s (bands at 45 k-points) to 77 s (bands at 320 k-points) on 16 vCPUs (AMD EPYC), summing to 4.5 min.", "BoltzTraP2, band interpolation and Boltzmann transport, 3 runs (16 atoms, 14 bands): from 4 s (45 irreducible k-points) to 6 s (231 irreducible k-points) on 4 vCPUs (Intel Xeon), summing to 14 s.", "Together these used 73 vCPU-minutes."]}}